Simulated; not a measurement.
{"formula": "Li2Cu3SbO8", "space_group": "R-3", "property": "band gap", "method": {"name": "HSE06, without phonons or spin–orbit coupling, but for the values that name the coupling", "program": "dft", "known_error": "In our one test on a compound with trivalent Cu, Ag or Au, the mixed-valent AgO, HSE06's gap was a few tenths of an eV narrower than the measured one, though it often overstates other metals' gaps between d levels."}, "notes": ["If this gap lies between the filled and the empty d levels of Cu, HSE06 may overstate it, since in pyrite it sets such levels over 1 eV farther apart than GW does (Zhang and Jiang, 2021, Front. Chem. 9, 747972).", "The change that spin–orbit coupling makes to the gap is from HSE06 made self-consistent with it.", "Coordinates of k are in the reciprocal axes of the conventional cell."], "structure": {"cell": {"a": 5.904, "c": 15.13}, "sites": [["Li", "6c", 0, 0, 0.3679], ["Cu", "9d", 0.5, 0, 0.5], ["Sb", "3a", 0, 0, 0], ["O", "6c", 0, 0, 0.2141], ["O", "18f", 0.0298, 0.4352, 0.7427]], "relaxed_in": "r²SCAN", "starting_structure": "a calculated one, made by putting other elements into a structure from the Materials Project or the Crystallography Open Database and relaxing it with the learned potential PET-OMat"}, "values": {"band_gap_eV": 2.05, "gap_type": "indirect", "valence_top_at": "Γ", "conduction_bottom_at": "zone-boundary point k = (0, 0, 1.5)", "least_direct_gap_eV": 2.23, "least_direct_gap_at": "Γ", "band_gap_with_spin_orbit_eV": 2.05, "least_direct_gap_with_spin_orbit_eV": 2.24}, "ground_state": {"method": "r²SCAN", "program": "dft", "energy_above_hull_meV_per_atom": 35, "band_gap_eV": 0.69, "band_gap_with_spin_orbit_eV": 0.69, "magnetic_order": "none"}, "notes_on_the_results": {"notes": ["In hindsight, the test on AgO probably shows no error of HSE06's."]}, "run_times": {"this_property": ["HSE06 single point with band energies, 2 runs (14 atoms): 6 s (3×3×3 k-mesh, bands at 1 k-point) and 46 s (100 k-points, bands at 2 k-points) on 16 vCPUs.", "HSE06+SOC single point with band energies (14 atoms, 3×3×3 k-mesh, bands at 1 k-point): 42 s on 16 vCPUs (AMD EPYC).", "Together these used 25 vCPU-minutes."]}}